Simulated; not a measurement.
{"formula": "C14H14BrNO3", "space_group": "P-1", "property": "relaxed structure and formation energy", "method": {"name": "r²SCAN+rVV10", "program": "dft", "known_error": "On molecular and organic crystals with hydrogen in our tests, none with a Hubbard U, it put 14 formation energies 0.1 eV per atom below their measured enthalpies, and made volumes 5% too small, on average. Its competing phases and elements may have used any of our builds. Put on one zero, their energies agreed within 0.13 meV per atom in nine of ten, but about one magnetic run in fifty ended in another state."}, "notes": ["The hull is built from a list of measured and predicted phases of these elements, in the same method. Most of those were relaxed by a learned potential and then loosely by DFT, which in a few left the potential's cell as it was.", "The formation energy leaves out zero-point energy, which matters with so much hydrogen, and in our tests those of compounds rich in N–H bonds lay 0.06 to 0.19 eV per atom below their measured enthalpies.", "The cohesive energy is relative to free atoms, and not to free molecules.", "An organic compound can lie far above the hull and still keep, since its bonds change only over high barriers.", "The groups are judged by their atoms' distances, and leave out bonds to metals.", "A label such as C1 counts that element's sites, in the structure's order.", "The formation energy is relative to graphite, H₂ molecules, O₂ molecules, N₂ molecules and solid Br₂.", "Our list of phases has no other structure of this formula, so none was compared.", "In a crystal of molecules, the gap in r²SCAN+rVV10 was typically 35 to 45% narrower than by G₀W₀ in our tests."], "values": {"formation_energy_eV_per_atom": -0.239, "energy_above_hull_meV_per_atom": 200, "cohesive_energy_eV_per_atom": 4.95, "band_gap_eV": 2.71, "gap_is_direct": false, "least_direct_gap_eV": 2.76, "density_g_per_cm3": 1.69, "volume_Å3_per_atom": 9.64, "magnetic_order": "none", "covalent_groups_of_non_metals_per_formula_unit": {"C14H14BrNO3": 1}, "dimensions_of_bonding": 0, "is_polar": false, "nearest_neighbours_Å": {"H–N": 1.02, "C–H": 1.08, "C–O": 1.22, "C–C": 1.36, "C–Br": 2.03}, "neighbours": {"C1, C2 and C14": "3 H at 1.09 to 1.10 Å and 1 C at 1.49 to 1.51 Å", "C3": "3 C (2 at 1.51 and 1 at 1.54 Å) and 1 Br at 2.03 Å", "C4": "1 O at 1.22 Å, 1 N at 1.37 Å (O–C–N 124°) and 1 C at 1.54 Å", "C5, C9, C11 and C12": "1 H at 1.08 Å and 2 C at 1.36 to 1.43 Å (C–C–C 119 to 122°)", "C6": "2 C at 1.39 and 1.41 Å and 1 N at 1.40 Å", "C7": "1 O at 1.36 Å and 2 C at 1.39 and 1.40 Å", "C8": "2 O at 1.22 and 1.37 Å and 1 C at 1.43 Å", "C10 and C13": "3 C at 1.36 to 1.49 Å", "H1, H2, H3, H4, H5, H6, H7, H9, H10, H11, H12, H13 and H14": "1 C at 1.08 to 1.10 Å", "H8": "1 N at 1.02 Å, facing 1 O at 1.98 Å (N–H···O 160°)", "O1 and O3": "1 C at 1.22 Å", "O2": "2 C at 1.36 and 1.37 Å (122° apart)", "N": "1 H at 1.02 Å and 2 C at 1.37 and 1.40 Å (C–N–C 126°)", "Br": "1 C at 2.03 Å"}, "lowest_mixture_of_other_formulas": [{"formula": "C", "share_of_atoms": 0.394}, {"formula": "H2O", "space_group": "R-3", "share_of_atoms": 0.273, "formation_energy_eV_per_atom": -1.067, "structure_is_from": "the Materials Project"}, {"formula": "NH4Br", "space_group": "P-43m", "share_of_atoms": 0.182, "formation_energy_eV_per_atom": -0.6, "structure_is_from": "the Materials Project"}, {"formula": "CH4", "space_group": "I-43m", "share_of_atoms": 0.151, "formation_energy_eV_per_atom": -0.258, "structure_is_from": "the Materials Project"}], "energy_above_that_mixture_meV_per_atom": 200}, "structure": {"cell": {"a": 6.343, "b": 9.164, "c": 11.586, "alpha": 104.51, "beta": 100.18, "gamma": 94.72}, "sites": [["C", "2i", -0.0154, 0.0048, 0.277], ["C", "2i", 0.0767, 0.2334, 0.4582], ["C", "2i", 0.0858, 0.8494, 0.6564], ["C", "2i", 0.1485, 0.7369, 0.7314], ["C", "2i", 0.2172, 0.5562, 0.912], ["C", "2i", 0.2379, 0.7145, 0.9418], ["C", "2i", 0.2522, 0.4861, 0.0054], ["C", "2i", 0.2611, 0.2476, 0.053], ["C", "2i", 0.2952, 0.7992, 0.065], ["C", "2i", 0.3078, 0.5669, 0.1287], ["C", "2i", 0.3283, 0.7263, 0.1557], ["C", "2i", 0.3205, 0.3286, 0.1789], ["C", "2i", 0.3439, 0.483, 0.2178], ["C", "2i", 0.4071, 0.5635, 0.3497], ["H", "2i", 0.0258, 0.3379, 0.5068], ["H", "2i", 0.0389, 0.9396, 0.341], ["H", "2i", 0.1094, 0.1586, 0.5173], ["H", "2i", 0.1408, 0.0673, 0.7963], ["H", "2i", 0.1218, 0.0333, 0.2374], ["H", "2i", 0.1752, 0.488, 0.8188], ["H", "2i", 0.228, 0.264, 0.4314], ["H", "2i", 0.2033, 0.9102, 0.8902], ["H", "2i", 0.3123, 0.922, 0.0866], ["H", "2i", 0.2714, 0.6148, 0.3824], ["H", "2i", 0.3526, 0.26, 0.2421], ["H", "2i", 0.3729, 0.7935, 0.2497], ["H", "2i", 0.4585, 0.485, 0.4023], ["H", "2i", 0.4606, 0.3447, 0.6331], ["O", "2i", 0.1453, 0.6029, 0.6797], ["O", "2i", 0.2293, 0.3314, 0.9698], ["O", "2i", 0.2368, 0.1094, 0.012], ["N", "2i", 0.2006, 0.7963, 0.8549], ["Br", "2i", 0.3644, 0.9073, 0.6049]], "relaxed_in": "r²SCAN+rVV10", "before_relaxation": {"source": "a measured one from the Crystallography Open Database", "space_group": "P-1", "cell": {"a": 6.705, "b": 9.242, "c": 11.761, "alpha": 105.25, "beta": 100.63, "gamma": 93.57}, "sites": [["C", "2i", 0.0004, 0.0157, 0.2808], ["C", "2i", 0.059, 0.2373, 0.4624], ["C", "2i", 0.0809, 0.8434, 0.6573], ["C", "2i", 0.1328, 0.7309, 0.73], ["C", "2i", 0.2092, 0.5511, 0.9098], ["C", "2i", 0.2285, 0.7087, 0.9391], ["C", "2i", 0.2497, 0.485, 0.0021], ["C", "2i", 0.2652, 0.2486, 0.0477], ["C", "2i", 0.289, 0.7927, 0.0596], ["C", "2i", 0.3086, 0.5641, 0.1221], ["C", "2i", 0.326, 0.7225, 0.148], ["C", "2i", 0.3283, 0.3307, 0.1731], ["C", "2i", 0.3497, 0.4824, 0.2107], ["C", "2i", 0.4152, 0.5641, 0.3424], ["H", "2i", 0.0003, 0.324, 0.5016], ["H", "2i", 0.0397, 0.9587, 0.3371], ["H", "2i", 0.0757, 0.17, 0.5124], ["H", "2i", 0.1037, 0.0443, 0.7851], ["H", "2i", 0.117, 0.0427, 0.2509], ["H", "2i", 0.17, 0.4926, 0.8301], ["H", "2i", 0.1897, 0.269, 0.4491], ["H", "2i", 0.196, 0.891, 0.889], ["H", "2i", 0.3042, 0.8976, 0.0795], ["H", "2i", 0.3063, 0.617, 0.3694], ["H", "2i", 0.3551, 0.2772, 0.2299], ["H", "2i", 0.3639, 0.7807, 0.2279], ["H", "2i", 0.4477, 0.4925, 0.3872], ["H", "2i", 0.4664, 0.3651, 0.6451], ["O", "2i", 0.1211, 0.5975, 0.6804], ["O", "2i", 0.2284, 0.3286, 0.9663], ["O", "2i", 0.2428, 0.1122, 0.0081], ["N", "2i", 0.1878, 0.79, 0.8526], ["Br", "2i", 0.3491, 0.9042, 0.6185]]}}, "measured": ["Measured at 298 K: a = 6.705 Å, b = 9.242 Å, c = 11.761 Å, α = 105.25°, β = 100.63° and γ = 93.57° (Haridharan et al., Acta Crystallographica E, 2010; COD 2226887). The relaxed volume is 7.3% smaller. In the measured cell, the relaxed fractional coordinates put every atom but H within 0.22 Å of its measured place, and every H within 0.36 Å. A measured place of H is often rough, above all where it was found with X-rays, which hardly see H and put it too near the atom that it is bonded to."], "notes_on_the_results": {"notes": ["DFT reaches this structure both by itself and after a learned potential has taken the relaxation's first steps. No distortion of lower symmetry was looked for, except any that an order of spins or orbitals brings, so the crystal may be unstable against one.", "Its volume ends 7% smaller than in the measured structure from which it began. The calculation leaves out thermal and zero-point expansion.", "The strongest bonds, judged by their lengths, form separate C₁₄H₁₄O₃NBr groups, and the shortest contact between those is H–O at 1.98 Å. Between atoms other than H it is O–N at 2.95 Å.", "No moments survive from a start with parallel spins.", "The band gap is indirect, from the zone-boundary point k = (0, 0, 0.5) to a point near k = (0.22, 0.26, −0.26). The least direct gap lies at a point near k = (0, −0.16, 0.28). Here k is in the reciprocal axes of the conventional cell."]}, "run_times": {"relaxation_and_ground_state": ["The learned potential PET-MAD, first guess at the structure, which DFT may not use (66 atoms): 36 s on 4 vCPUs (Intel Xeon).", "r²SCAN+rVV10 single point, 2 runs (66 atoms, spin-polarised): 16 s (16 k-points) and 23 s (18 k-points) on 16 vCPUs.", "r²SCAN+rVV10 relaxation, 4 runs (66 atoms): from 9 s (16 k-points, 2 steps) to 42 s (18 k-points, 17 steps) on 16 vCPUs (AMD EPYC), summing to 1.7 min.", "r²SCAN+rVV10 single point with band energies, 3 runs (66 atoms, 16 k-points): from 11 s (bands at 30 k-points) to 29 s (bands at 82 k-points) on 16 vCPUs (AMD EPYC), summing to 68 s.", "Together these used 59 vCPU-minutes."]}}